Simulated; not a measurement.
{"formula": "CdBeS2", "space_group": "P-4m2", "property": "Seebeck coefficient against doping and temperature", "of": {"carriers": "electrons"}, "method": {"name": "Boltzmann equation at a constant relaxation time, on r²SCAN's bands with spin–orbit coupling", "program": "The DFT code and BoltzTraP2 26.3.1", "known_error": "In our only tests with gaps over 1 eV in r²SCAN, on three oxides and TiCoSb, whose gaps reach 2.2 eV, it fell short of all 14 measured coefficients, typically by a third."}, "notes": ["BoltzTraP2 interpolated the bands from 182 k-points that symmetry leaves distinct, and misses further points near the edges by about 1 meV.", "Each mass is that of one parabolic band with as many electrons and the same conductivity or Seebeck coefficient.", "The values without an axis are for grains of all orientations side by side.", "While one sign of carrier conducts, the coefficient depends on how the relaxation time changes with energy, and not on its length. The second set of values has scattering in proportion to the density of states, which in doped crystals missed measurements by more, nearly always falling short, and sometimes had the wrong sign.", "Doping only moves the Fermi level in the static crystal's bands, which is crude at 10²¹ per cm³. Phonon drag and polarons are left out, and whether the crystal can be so doped or so heated isn't calculated.", "The remaining notes are on the crystal's structure and ground state.", "The gap in r²SCAN is typically 20 to 30% too narrow, by our tests."], "caution": "Some of these results are doubtful; see the notes after them.", "values": {"net_doping_per_cm3": [1e+18, 1e+19, 1e+20, 1e+21], "seebeck_coefficient_microvolt_per_K": {"300 K": [-319, -140, -38, null], "600 K": [-410, -219, -75, null], "900 K": [-465, -271, -109, null]}, "seebeck_coefficient_with_scattering_by_density_of_states_microvolt_per_K": {"300 K": [-268, -101, -18, null], "600 K": [-357, -170, -38, null], "900 K": [-408, -216, -59, null]}, "seebeck_coefficient_by_axis_microvolt_per_K": {"a": {"300 K": [-318, -140, -37, null], "600 K": [-409, -218, -73, null], "900 K": [-463, -269, -107, null]}, "c": {"300 K": [-320, -142, -40, null], "600 K": [-412, -222, -78, null], "900 K": [-469, -275, -114, null]}}, "conductivity_over_relaxation_time_1e18_per_ohm_m_s": {"300 K": [0.11, 1.0, 8.8, null], "600 K": [0.1, 0.99, 8.6, null], "900 K": [0.095, 0.93, 8.3, null]}, "conductivity_over_relaxation_time_by_axis_1e18_per_ohm_m_s": {"a": {"300 K": [0.11, 1.1, 8.9, null], "600 K": [0.1, 1.0, 8.7, null], "900 K": [0.097, 0.95, 8.3, null]}, "c": {"300 K": [0.1, 0.98, 8.6, null], "600 K": [0.095, 0.94, 8.5, null], "900 K": [0.091, 0.9, 8.2, null]}}, "fermi_level_above_the_conduction_band_bottom_eV": {"300 K": [-0.03, 0.05, 0.27, null], "600 K": [-0.12, 0.02, 0.26, null], "900 K": [-0.23, -0.04, 0.25, null]}, "conductivity_mass_in_electron_masses": {"300 K": [0.26, 0.27, 0.32, null], "600 K": [0.28, 0.29, 0.33, null], "900 K": [0.3, 0.3, 0.34, null]}, "seebeck_mass_in_electron_masses": {"300 K": [0.26, 0.26, 0.27, null], "600 K": [0.26, 0.26, 0.28, null], "900 K": [0.27, 0.27, 0.29, null]}, "highest_power_factor_over_relaxation_time_1e10_W_per_m_K2_s": {"300 K": 2.0, "600 K": 5.6, "900 K": 10}, "doping_at_that_power_factor_per_cm3": {"300 K": 1e+19, "600 K": 3e+19, "900 K": 3e+20}, "seebeck_coefficient_at_that_power_factor_microvolt_per_K": {"300 K": -135, "600 K": -134, "900 K": -69}, "with_a_coefficient_of_at_least_100_microvolt_per_K": {"highest_power_factor_over_relaxation_time_1e10_W_per_m_K2_s": {"900 K": 10}, "doping_at_that_power_factor_per_cm3": {"900 K": 7e+19}, "seebeck_coefficient_at_that_power_factor_microvolt_per_K": {"900 K": -133}}, "gap_of_these_bands_eV": 2.66}, "structure": {"cell": {"a": 3.709, "c": 5.618}, "sites": [["Cd", "1a", 0, 0, 0], ["Be", "1c", 0.5, 0.5, 0.5], ["S", "2g", 0, 0.5, 0.3013]], "relaxed_in": "r²SCAN", "starting_structure": "a calculated one from the Open Quantum Materials Database"}, "ground_state": {"method": "r²SCAN", "program": "dft", "energy_above_hull_meV_per_atom": 95, "magnetic_order": "none"}, "notes_on_the_results": {"notes": ["The bands have a gap of 2.66 eV, against a gap of 2.68 eV without spin–orbit coupling.", "Within 0.3 eV of their bottom, the conduction bands have minima at Γ (one valley).", "A null Seebeck coefficient at one doping is where the Fermi level would lie over 0.5 eV beyond the gap, which wasn't calculated.", "The highest power factor is sought among the dopings of 10¹⁷ to 10²¹ per cm³ that give the coefficient the carriers' own sign, and leave the Fermi level within 0.5 eV of the gap. At 900 K it is still rising at one of those limits. At 900 K its coefficient is under 100 μV/K in size, so the carriers' own conduction of heat would leave a poor thermoelectric."]}, "run_times": {"this_property": ["r²SCAN+SOC single point with band energies, 3 runs (4 atoms, 108 k-points): from 13 s (bands at 49 k-points) to 25 s (bands at 97 k-points) on 4 vCPUs (Intel Xeon), summing to 57 s.", "BoltzTraP2, band interpolation and Boltzmann transport (4 atoms, 10 bands, 182 irreducible k-points): 7 s on 4 vCPUs (AMD EPYC).", "BoltzTraP2, band interpolation and search for valleys (4 atoms, 10 bands, 182 irreducible k-points): 3 s on 4 vCPUs (AMD EPYC).", "Together these used 4.5 vCPU-minutes."]}}